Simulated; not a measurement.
{"film": "amorphous Nb₂O₅", "guest": "Hf", "charge": "+4", "method": "Plane-wave PAW DFT in our DFT code, at Γ, in fixed periodic cells with one added atom of the guest. Many starts were proposed by a learned potential, and r²SCAN found every structure here, with a cutoff of 330 eV, coarse grids and a held total spin. Energies are single points at those structures, with a free spin and the program's search for lower electronic states, in r²SCAN, r²SCAN+rVV10 and PBEsol at 570 eV, and in HSE06 and DD-PBE0 at 510 eV. (The cutoffs are smooth, and the program's warnings quote their upper ends, 10% higher.) Another method may prefer another site, spin or path than r²SCAN's. DD-PBE0 is PBE0 with 1/ε∞ of exact exchange, here 0.21. A full shell with a wide gap was tested for a magnetic state only in r²SCAN. There is no spin–orbit coupling, and no thermal or zero-point term. A cell's highest filled and lowest empty Kohn–Sham levels are given where they lie at the guest, shifted for its images, which can put them outside the gap.", "cells": "The film is modelled by 6 periodic cells, with no surface, which were chosen from 8 for a low energy and a wide gap. First the learned potential PET-MAD-S 1.6 quenched them from the melt at a median rate of about 60 K/ps, with springs to keep hot anions from pairing. r²SCAN, in an earlier build of our DFT code, then aged each by keeping whichever of over 100 local disturbances lowered it, and r²SCAN+rVV10 relaxed it to zero stress. This record uses 2 of them.", "check_against_measurements": "This film and charge haven't been checked. In the method's main check, which it missed, singly charged ions' barriers in SiO₂ and As₂Se₃ were about a quarter too low. Six looser comparisons were from 56% too low to 31% too high, and four disputed or doubtful measurements were missed by factors of 2 to 9.", "known_errors": "Cells' barriers scatter by a median 21% of their mean. A missed chain leaves a barrier too high, and a missed site too low. Searched twice as hard from another seed, 11 barriers under 2.8 eV moved by a mean of 7% (37% at worst). Higher ones are usually too high: 11 moved by a mean of 12% (39% at worst), mostly downwards. The RPA, at r²SCAN's structures, differed from 113 full shells' barriers by a mean of 4%, and VASP's r²SCAN from 14 barriers by 1%. In cells four times as large, 9 barriers at charge +1 moved by a mean of 1.4%, and 3 other saddles weren't found again. Real films have rarer and deeper traps, and other defects, than a few small cells do.", "film_alone": {"atoms_in_a_cell": {"Nb": 30, "O": 75}, "density_g_per_cm3": 4.68, "r²SCAN_permittivity_at_Γ_as_a_median_of_three_cells": {"static": 28.26, "optical": 4.8}, "gap_at_Γ_eV": {"r²SCAN": 3.12, "r²SCAN+rVV10": 3.12, "PBEsol": 2.72, "HSE06": 4.12, "DD-PBE0": 4.53}}, "definitions": "A cell's barrier is the highest top on the lowest chain of hops found that takes the guest from its lowest site to a site at least 10 Å away, and counts from the lowest site. The search, in r²SCAN, pulled the guest from the low sites in many directions, ran elastic bands between some of them, converged the saddles that mattered, and relaxed to both sides of each. The other methods were run only at the first site and r²SCAN's one or two highest tops, so they can miss their own highest. It's that atom's own barrier, with no field and no other defect. The charge is the whole cell's, and the barrier has no correction for its images. The film's strain energy is that of its atoms as they stand, with the guest taken away, over the untouched film. Its lasting change compares the last site with the first, each emptied and relaxed. Two of the film's atoms count as bonded up to 0.33 Å over their covalent radii's sum, unless both are Si, Ge, B or P and they share two or more N, O or C neighbours. A bond is listed as broken or made only if their distance also changes by over 0.5 Å, and a metal's contacts with metals, Si or Ge aren't listed.", "this_charge's_mean_energy_over_the_stablest_at_mid-gap_eV": {"r²SCAN": 0.0, "HSE06": 0.0}, "mean_barrier_eV": {"r²SCAN": 3.23, "r²SCAN+rVV10": 3.22, "PBEsol": 3.06, "HSE06": 3.25, "DD-PBE0": 3.23}, "methods_spread_percent_of_r²SCAN's": 6, "methods_agree_on_the_cells'_order": true, "rates": {"about": "log₁₀ of the rate a second of such a move, from each method's mean barrier, with an assumed prefactor of 10¹³ a second, no field, and the film and the charge unchanged. An error of 0.2 eV is 1.5 powers of ten at 400 °C.", "100 °C": {"r²SCAN": -30.6, "r²SCAN+rVV10": -30.5, "PBEsol": -28.3, "HSE06": -30.9, "DD-PBE0": -30.6, "r²SCAN's_slowest_and_fastest_cells": [-33.3, -27.9]}, "400 °C": {"r²SCAN": -11.2, "r²SCAN+rVV10": -11.1, "PBEsol": -9.9, "HSE06": -11.3, "DD-PBE0": -11.2, "r²SCAN's_slowest_and_fastest_cells": [-12.7, -9.7]}}, "by_cell": {"cell 1": {"search": "10 paths that a learned potential proposed, 292 pulls and 14 bands met 260 sites and 55 converged saddles, in 18,208 force calls, of which the last 638 gained little or nothing.", "barrier_eV": {"r²SCAN": 3.03, "r²SCAN+rVV10": 3.01, "PBEsol": 2.88, "HSE06": 3.04, "DD-PBE0": 3.03}, "r²SCAN": {"lowest_site": {"film's_bonds_changed": {"broken": {"Nb–O": 12}, "made": {"Nb–O": 7}}, "neighbours_Å": "O 2.04, O 2.08, O 2.12, O 2.18, O 2.20, O 2.24, O 2.32, O 2.59", "guest's_Bader_charge_e": 2.76, "cell's_moment_μB": 0, "film's_strain_energy_eV": 6.28, "atoms_within_3.6_Å_of_the_guest_xyz": "O 0.22 -1.39 1.48; O 1.10 -1.26 -1.24; O 0.56 1.31 1.57; O -1.80 -1.14 -0.45; O -1.68 1.42 0.07; O 1.18 1.66 -0.95; O -0.86 0.41 -2.12; O 2.56 0.06 0.42; Nb -2.78 0.33 -1.51; Nb 2.29 2.18 0.69; Nb 0.28 -1.35 -3.10; Nb 0.53 1.90 -2.77; Nb 3.16 -1.29 -0.63"}, "highest_top": {"distance_from_the_lowest_site_Å": 2.0, "film's_bonds_changed_since_then": {"broken": {"Nb–O": 9}, "made": {"Nb–O": 12}}, "neighbours_Å": "O 1.97, O 2.00, O 2.01, O 2.05, O 2.11, O 2.59", "guest's_Bader_charge_e": 2.68, "cell's_moment_μB": 0, "film's_strain_energy_eV": 7.32, "atoms_within_3.6_Å_of_the_guest_xyz": "O -0.67 -0.94 -1.59; O -1.43 -0.33 1.36; O 1.70 0.62 -0.89; O 1.20 -1.66 0.08; O -0.05 1.90 0.93; O -0.46 1.99 -1.59; Nb 1.00 2.74 -0.62; Nb 2.44 -1.05 -1.47; O -1.58 -2.59 0.30; Nb -1.41 1.43 2.48; Nb -0.07 -3.14 -0.58; O 0.47 1.19 3.36"}, "hops": [{"top_eV": 2.88, "top_is": "the highest point of a pull or a band, as no saddle converged", "neighbours_at_the_top_Å": "O 2.00, O 2.03, O 2.11, O 2.11, O 2.17, O 2.39, O 2.41", "next_site_eV": 0.22, "neighbours_there_Å": "O 2.05, O 2.07, O 2.08, O 2.15, O 2.20, O 2.20, O 2.31, O 2.67", "guest_moves_Å": 0.1, "film's_largest_move_Å": 0.8}, {"top_eV": 1.85, "top_is": "the highest point of a pull or a band, as no saddle converged", "neighbours_at_the_top_Å": "O 1.95, O 2.06, O 2.11, O 2.13, O 2.14, O 2.27", "next_site_eV": 1.01, "neighbours_there_Å": "O 2.04, O 2.05, O 2.11, O 2.13, O 2.16, O 2.21, O 2.53", "guest_moves_Å": 1.0, "film's_largest_move_Å": 2.1, "lesser_sites_passed": 1}, {"top_eV": 3.03, "top_is": "the highest point of a pull or a band, as no saddle converged", "neighbours_at_the_top_Å": "O 1.97, O 2.00, O 2.01, O 2.05, O 2.11, O 2.59", "next_site_eV": 0.43, "neighbours_there_Å": "O 2.03, O 2.06, O 2.09, O 2.09, O 2.13, O 2.19, O 2.87", "guest_moves_Å": 3.8, "film's_largest_move_Å": 1.6, "lesser_sites_passed": 3}, {"top_eV": 2.91, "neighbours_at_the_top_Å": "O 1.97, O 1.98, O 2.05, O 2.10, O 2.23, O 2.78", "next_site_eV": 1.31, "neighbours_there_Å": "O 2.08, O 2.09, O 2.09, O 2.11, O 2.12, O 2.16", "guest_moves_Å": 4.7, "film's_largest_move_Å": 0.8, "lesser_sites_passed": 4}, {"top_eV": 2.83, "neighbours_at_the_top_Å": "O 2.00, O 2.04, O 2.05, O 2.15, O 2.27, O 2.28, O 2.85, O 2.86", "next_site_eV": 1.03, "neighbours_there_Å": "O 2.06, O 2.10, O 2.10, O 2.13, O 2.16, O 2.26, O 2.26", "guest_moves_Å": 3.9, "film's_largest_move_Å": 1.3, "lesser_sites_passed": 4}, {"top_eV": 2.37, "top_is": "a site with next to no barrier beside it", "neighbours_at_the_top_Å": "O 2.05, O 2.07, O 2.10, O 2.11, O 2.12, O 2.15", "next_site_eV": 2.37, "neighbours_there_Å": "O 2.05, O 2.07, O 2.10, O 2.11, O 2.12, O 2.15", "guest_moves_Å": 2.5, "film's_largest_move_Å": 0.8, "lesser_sites_passed": 2}], "film's_bonds_changed_at_the_end": {"broken": {"Nb–O": 9}, "made": {"Nb–O": 13}}, "lasting_change_in_the_film_eV": -0.63}}, "cell 2": {"search": "6 paths that a learned potential proposed, 188 pulls and 5 bands met 184 sites and 50 converged saddles, in 12,458 force calls, of which the last 6,174 gained little or nothing.", "barrier_eV": {"r²SCAN": 3.43, "r²SCAN+rVV10": 3.44, "PBEsol": 3.25, "HSE06": 3.46, "DD-PBE0": 3.43}, "r²SCAN": {"lowest_site": {"film's_bonds_changed": {"broken": {"Nb–O": 15}, "made": {"Nb–O": 13}}, "neighbours_Å": "O 2.10, O 2.11, O 2.13, O 2.14, O 2.15, O 2.18, O 2.20", "guest's_Bader_charge_e": 2.79, "cell's_moment_μB": 0, "film's_strain_energy_eV": 5.11, "atoms_within_3.6_Å_of_the_guest_xyz": "O -0.06 0.82 -1.93; O -0.41 2.04 0.33; O -0.51 -1.98 -0.59; O 1.52 -0.12 1.50; O -2.12 0.15 -0.34; O 1.63 -0.91 -1.14; O -0.86 -0.70 1.90; O 2.65 1.47 -0.22; Nb -0.23 2.81 -1.77; Nb 0.58 -0.03 3.30; Nb -1.27 -3.05 0.74; Nb 1.26 -2.68 -1.73; O -0.33 1.49 3.15"}, "highest_top": {"distance_from_the_lowest_site_Å": 4.4, "film's_bonds_changed_since_then": {"broken": {"Nb–O": 3}, "made": {"Nb–O": 5}}, "neighbours_Å": "O 1.94, O 2.00, O 2.01, O 2.05, O 2.14", "guest's_Bader_charge_e": 2.67, "cell's_moment_μB": 0, "film's_strain_energy_eV": 7.03, "atoms_within_3.6_Å_of_the_guest_xyz": "O -0.45 -1.86 -0.31; O 0.37 -0.02 -1.96; O -1.82 0.85 -0.15; O 0.52 0.50 1.92; O 2.12 -0.33 -0.01; Nb -1.24 0.59 2.75; Nb 2.48 -0.84 -1.81; O -1.58 -1.22 2.50; Nb -0.66 -1.98 -2.45; O 0.70 3.16 -0.07; O -2.30 -1.17 -2.01; Nb -2.83 0.70 -1.88; Nb 2.84 -0.25 2.01; O -1.38 2.44 2.09"}, "hops": [{"top_eV": 2.8, "top_is": "the highest point of a pull or a band, as no saddle converged", "neighbours_at_the_top_Å": "O 2.02, O 2.06, O 2.08, O 2.14, O 2.18, O 2.25", "next_site_eV": 0.7, "neighbours_there_Å": "O 2.09, O 2.09, O 2.11, O 2.13, O 2.14, O 2.18, O 2.30", "guest_moves_Å": 0.1, "film's_largest_move_Å": 1.9}, {"top_eV": 3.02, "neighbours_at_the_top_Å": "O 2.05, O 2.06, O 2.08, O 2.13, O 2.14, O 2.27, O 2.65", "next_site_eV": 2.3, "neighbours_there_Å": "O 2.04, O 2.06, O 2.08, O 2.10, O 2.15, O 2.16", "guest_moves_Å": 3.6, "film's_largest_move_Å": 1.7, "lesser_sites_passed": 11}, {"top_eV": 3.43, "neighbours_at_the_top_Å": "O 1.94, O 2.00, O 2.01, O 2.05, O 2.14", "next_site_eV": 2.27, "neighbours_there_Å": "O 1.99, O 2.06, O 2.10, O 2.13, O 2.14, O 2.22", "guest_moves_Å": 3.7, "film's_largest_move_Å": 1.9, "lesser_sites_passed": 8}, {"top_eV": 2.96, "top_is": "the highest point of a pull or a band, as no saddle converged", "neighbours_at_the_top_Å": "O 1.92, O 1.93, O 1.99, O 2.03, O 2.99", "next_site_eV": 2.12, "neighbours_there_Å": "O 1.97, O 1.98, O 2.01, O 2.11, O 2.14", "guest_moves_Å": 1.9, "film's_largest_move_Å": 0.8}, {"top_eV": 3.23, "top_is": "the highest point of a pull or a band, as no saddle converged", "neighbours_at_the_top_Å": "O 1.96, O 2.06, O 2.12, O 2.12, O 2.45, O 2.46, O 2.96", "next_site_eV": 2.29, "neighbours_there_Å": "O 1.93, O 1.94, O 2.06, O 2.15, O 2.19", "guest_moves_Å": 2.6, "film's_largest_move_Å": 1.0, "lesser_sites_passed": 1}, {"top_eV": 3.27, "neighbours_at_the_top_Å": "O 1.92, O 1.93, O 2.06, O 2.15, O 2.18", "next_site_eV": 2.77, "neighbours_there_Å": "O 1.95, O 2.04, O 2.07, O 2.09, O 2.15, O 2.20", "guest_moves_Å": 1.1, "film's_largest_move_Å": 1.2}], "film's_bonds_changed_at_the_end": {"broken": {"Nb–O": 8}, "made": {"Nb–O": 9}}, "lasting_change_in_the_film_eV": 0.53}}}, "doubts": ["Some of these results are doubtful; see the notes after them."], "notes_on_the_results": {"doubts": ["The highest top in cell 1 is the highest point of a pull or a band, as no saddle converged, so it's rough, and more often too high than too low.", "The search in cell 1 was still finding lower chains or sites near its end.", "In the single step over the highest top in cell 2, one of the film's atoms moves 1.2 Å, and the guest only 0.5 Å. That may be what frees the guest, or a lower chain may avoid it."]}, "run_times": ["further relaxations at one charge, in r²SCAN at the searches' cutoff, in our DFT code, 2 runs (106 atoms): 84 to 86 s each on one H100.", "a stretch of the search for hops, in r²SCAN at the searches' cutoff, in our DFT code, 4 runs (106 atoms): 401 to 1,267 s each on one H100.", "searches for saddles and their ends with a learned potential, and not DFT, 4 runs (106 atoms): 741 to 801 s each on one shared H100.", "saddles from proposed paths, in r²SCAN at the searches' cutoff, in our DFT code, 2 runs (106 atoms): 152 to 250 s each on one H100.", "single points in r²SCAN, with the search for lower states, in our DFT code, 8 runs (105 to 106 atoms): 238 to 811 s each on 8 vCPUs (AMD EPYC 9755).", "single points in r²SCAN, then r²SCAN+rVV10, then PBEsol, with the search for lower states, in our DFT code, 6 runs (106 atoms): 176 to 313 s each on 8 vCPUs (AMD EPYC 9755).", "single points in HSE06, then DD-PBE0, with the search for lower states, in our DFT code, 6 runs (106 atoms): 16 to 35 s each on one H100.", "relaxations of the film with the guest taken out, in r²SCAN at the searches' cutoff, in our DFT code, 2 runs (105 atoms): 519 to 661 s each on 4 vCPUs (AMD EPYC 9755)."]}